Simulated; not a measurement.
{"formula": "Be3(AsO4)2·2H2O", "space_group": "C2/c", "property": "orbital make-up of the electronic states", "method": {"name": "r²SCAN, with Löwdin's projections of the states", "program": "our DFT code", "known_error": "In our tests on 61 crystals, our DFT code and VASP agreed within 0.05 eV on a centre and 1 point on a share nine times in ten, but another choice of orbitals often changes a share by 10 to 60% of itself, and typically moves a centre by 0.1 eV, or by 0.3 for an early metal's d and 0.7 for a metal's p."}, "notes": ["Our DFT code projects the states on free atoms' orbitals, made orthogonal by Löwdin's method, and our own script averages over energy, so counts and shares are approximate.", "A shell's centre is the mean energy of the middle 80% of its filled states, over all its element's atoms, and its marks are the means around their 10% and 90% points. Its count includes its share of the bonds, so a formally empty shell has one too.", "What a shell has below the lowest energy that is counted, as in the 2s bands of N, O and F, is left out, so its count can be short.", "Energies are from the valence-band top, and states are counted down to −12 eV, or −17 for As 4s. A shell may have gaps between its marks, so its centre is a mean and needn't be a level. Weight in a distant band can pull a mark far out, and the centre too.", "The shares of the highest filled and the lowest empty state are means over any states that are degenerate with them. Those within 0.3 eV can differ, since a flatter band nearby can outweigh that state.", "The remaining notes are on the crystal's structure and ground state.", "The gap in r²SCAN is typically 20 to 30% too narrow, by our tests."], "caution": "Some of these results are doubtful; see the notes after them.", "values": {"filled_shells": {"H 1s": {"electrons_per_atom": 0.4, "centre_eV": -6.83, "lower_mark_eV": -7.8, "upper_mark_eV": -4.1}, "As 4s": {"electrons_per_atom": 0.6, "centre_eV": -8.44, "lower_mark_eV": -8.8, "upper_mark_eV": -7.0}, "As 4p": {"electrons_per_atom": 1.2, "centre_eV": -4.61, "lower_mark_eV": -5.8, "upper_mark_eV": -2.3}, "O 2p": {"electrons_per_atom": 5.0, "centre_eV": -2.61, "lower_mark_eV": -6.6, "upper_mark_eV": -0.4}}, "shares_within_0.3_eV_of_the_valence_band_top_percent": {"O 2p": 98, "the rest": 2}, "shares_within_0.3_eV_of_the_conduction_band_bottom_percent": {"As 4s": 23, "O 2p": 19, "H 1s": 9, "the rest": 49}, "shares_of_the_highest_filled_state_percent": {"O 2p": 99, "the rest": 1}, "shares_of_the_lowest_empty_state_percent": {"As 4s": 23, "O 2p": 17, "H 1s": 10, "the rest": 50}}, "structure": {"cell": {"a": 16.351, "b": 4.655, "c": 9.877, "beta": 93.78}, "sites": [["Be", "4e", 0, 0.1916, 0.25], ["Be", "8f", 0.2472, 0.0543, 0.1611], ["H", "8f", 0.0647, 0.3983, 0.6909], ["H", "8f", 0.0935, 0.3316, 0.1052], ["As", "8f", 0.1545, 0.0522, 0.4018], ["O", "8f", 0.0479, 0.418, 0.1519], ["O", "8f", 0.0609, 0.0224, 0.8337], ["O", "8f", 0.1645, 0.0751, 0.0606], ["O", "8f", 0.1764, 0.4024, 0.3995], ["O", "8f", 0.2244, 0.1108, 0.8021]], "relaxed_in": "r²SCAN", "starting_structure": "a measured one from the Crystallography Open Database"}, "ground_state": {"method": "r²SCAN", "program": "our DFT code", "energy_above_hull_meV_per_atom": 0, "magnetic_order": "none"}, "notes_on_the_results": {"notes": ["The rest of the states lies in shells that aren't named, such as most elements' outer s, or in no orbital, as between the atoms. At the conduction-band bottom it is so large that the named shells are a poor description."]}, "run_times": {"this_property": ["Our DFT code, r²SCAN single point with density of states (38 atoms, 108 k-points, 1,014-point k-mesh for the density of states): 86 s on 16 vCPUs (AMD EPYC)."]}}